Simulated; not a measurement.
{"material": "amorphous La₀.₉Sc₀.₁O₁.₅ on GaN", "family": "amorphous insulators on GaN and silicon carbide", "design": {"channel": "GaN", "host": "La", "guest": "Sc", "share": 0.1, "nitrogen": 0}, "what": "one cell of amorphous La₀.₉Sc₀.₁O₁.₅", "formula": "La34Sc4O57", "method": "Quenched from the melt with the learned potential PET-MAD, which also gave the vibrations, and relaxed with its cell in r²SCAN (our DFT code). The gap with vibrations is from one snapshot, so its difference from the gap at rest is noisy. A gap is at Γ. It passes over one filled level for every 20 anions, and up to as many empty ones that are spread over fewer than ten atoms. The optical permittivity is from r²SCAN in VASP.", "check_against_measurements": {"summary": "Barriers for holes were compared with 18 photoemission values from three groups, mostly of simple oxides on GaN. A change of insulator within one group's values was 0.63 eV off, against 1.03 eV for predicting no change, but among the metal oxides alone it was hardly better than predicting no change. Barriers for electrons failed the same check (1.6 eV off, no better than no change), and oxynitrides, the interface's own dipole and the other properties are unchecked.", "properties": {"barrier for holes": {"bar": "missed, with an error in a change of 0.63 eV, where 0.5 was allowed and predicting no change gives 1.03", "least_change_taken_as_resolved": "0.65 eV"}}, "failed": {"barrier for electrons": "an error in a change of 1.63 eV, against a bar of 0.50 and 1.60 for predicting no change"}}, "known_limit": "Against 12 measured cases on GaN and SiC, ten of this method's conduction edges were within about 0.8 eV, as often high as low. MgO's was about 3 eV too low, and that of an oxide of Al and Ti 1.5 eV too high. So a change in the barrier for electrons between insulators was no better than predicting none.", "caveats": ["By our own rule, a cell is partly crystallised if its cations' strongest Bragg peak is over half a perfect crystal's. Glassy ones have 0.15 to 0.4 of it, and some lie between.", "The hybrid's gaps of these glasses can miss those of real films by about 2 eV either way. Silica's is 9.9 eV against a measured 8.9 (Afanas'ev and Stesmans, 2000), and MgO's barriers on GaN are 2.3 eV for holes and 0.1 for electrons, against a measured 1.2 and 2.8 (Supardan and colleagues, 2019)."], "quench_ps": 13.8, "partly_crystallised": true, "density_g_cm3": 5.843, "optical_permittivity_zz": 4.145, "gap_ev": {"r2scan": 3.772, "hse06": 4.759, "dielectric_dependent_pbe0": 5.421, "dielectric_dependent_pbe0_with_vibrations": 5.131}, "cations": {"La": {"anions_around": 6.206, "median_bond_angstrom": 2.45}, "Sc": {"anions_around": 5.25, "median_bond_angstrom": 2.073}}, "largest_force_left_ev_angstrom": 0.02, "structure_from_learned_potential": {"lattice_angstrom": [[11.831, 0.0, 0.0], [0.0, 11.831, 0.0], [0.0, 0.0, 11.831]], "sites_fractional": [["O", 0.9585, 0.7638, 0.9126], ["La", 0.8565, 0.1934, 0.6843], ["O", 0.0004, 0.9535, 0.0917], ["O", 0.945, 0.8971, 0.4583], ["La", 0.1534, 0.182, 0.8682], ["O", 0.5538, 0.0823, 0.0519], ["O", 0.1393, 0.5857, 0.9044], ["O", 0.6478, 0.1731, 0.3493], ["O", 0.2382, 0.1037, 0.4976], ["O", 0.8507, 0.3862, 0.6909], ["O", 0.6738, 0.2335, 0.7929], ["O", 0.9063, 0.1721, 0.8906], ["O", 0.7831, 0.6326, 0.7112], ["La", 0.5037, 0.7898, 0.0295], ["La", 0.716, 0.1276, 0.9555], ["La", 0.0053, 0.1076, 0.2083], ["O", 0.5053, 0.7707, 0.5777], ["La", 0.2635, 0.584, 0.1948], ["O", 0.9656, 0.1537, 0.4999], ["O", 0.5851, 0.4644, 0.6832], ["La", 0.3782, 0.8987, 0.5002], ["La", 0.9227, 0.3412, 0.0308], ["La", 0.386, 0.9777, 0.8085], ["Sc", 0.1864, 0.3118, 0.1555], ["O", 0.3588, 0.1801, 0.852], ["Sc", 0.8329, 0.893, 0.1257], ["O", 0.3184, 0.6089, 0.7305], ["O", 0.8102, 0.8908, 0.7289], ["O", 0.0848, 0.2212, 0.0565], ["O", 0.1783, 0.9901, 0.904], ["La", 0.7247, 0.3341, 0.2634], ["La", 0.6391, 0.9178, 0.6368], ["O", 0.1025, 0.6135, 0.3455], ["La", 0.7398, 0.5002, 0.5434], ["O", 0.8974, 0.5009, 0.9167], ["O", 0.0777, 0.4566, 0.1499], ["La", 0.7592, 0.7542, 0.8693], ["La", 0.2294, 0.9208, 0.0884], ["O", 0.0707, 0.6526, 0.6573], ["O", 0.427, 0.063, 0.371], ["O", 0.4441, 0.626, 0.1203], ["O", 0.203, 0.8066, 0.4613], ["La", 0.1018, 0.9768, 0.5649], ["La", 0.9082, 0.7579, 0.607], ["O", 0.8121, 0.0312, 0.2193], ["O", 0.7488, 0.5229, 0.165], ["La", 0.5737, 0.4934, 0.0682], ["La", 0.2102, 0.609, 0.5155], ["La", 0.4641, 0.3989, 0.3787], ["O", 0.4833, 0.0419, 0.6354], ["O", 0.5207, 0.3485, 0.1955], ["La", 0.9702, 0.9604, 0.8764], ["O", 0.0645, 0.1331, 0.7044], ["La", 0.5074, 0.6513, 0.7267], ["La", 0.4986, 0.2731, 0.7241], ["O", 0.9106, 0.283, 0.2164], ["La", 0.0573, 0.7998, 0.3141], ["O", 0.7876, 0.9368, 0.9688], ["La", 0.2921, 0.4705, 0.8765], ["La", 0.132, 0.2558, 0.5543], ["O", 0.1639, 0.3616, 0.7728], ["O", 0.411, 0.8958, 0.1623], ["La", 0.0005, 0.6346, 0.0476], ["O", 0.6676, 0.8268, 0.1622], ["La", 0.4371, 0.2378, 0.0457], ["Sc", 0.5519, 0.1259, 0.4826], ["La", 0.7148, 0.4389, 0.8342], ["La", 0.1799, 0.7596, 0.7998], ["La", 0.5687, 0.9979, 0.2376], ["O", 0.1602, 0.9954, 0.2803], ["O", 0.1573, 0.2676, 0.3237], ["O", 0.2948, 0.1707, 0.1605], ["O", 0.7251, 0.3156, 0.0263], ["La", 0.7276, 0.6703, 0.2858], ["O", 0.6162, 0.6173, 0.9122], ["O", 0.4825, 0.2743, 0.5291], ["La", 0.0074, 0.4324, 0.3453], ["O", 0.5635, 0.8418, 0.8167], ["O", 0.3263, 0.5295, 0.3713], ["O", 0.6208, 0.5024, 0.3803], ["O", 0.336, 0.8222, 0.9314], ["La", 0.013, 0.4936, 0.7471], ["O", 0.8962, 0.7457, 0.1948], ["O", 0.158, 0.7422, 0.1401], ["O", 0.2826, 0.8954, 0.6743], ["O", 0.093, 0.4438, 0.5308], ["Sc", 0.2687, 0.1174, 0.3277], ["O", 0.6262, 0.9506, 0.4345], ["O", 0.7106, 0.1104, 0.5795], ["La", 0.8105, 0.0501, 0.4199], ["O", 0.8255, 0.6557, 0.4534], ["O", 0.8344, 0.3936, 0.4146], ["O", 0.2992, 0.4069, 0.0723], ["O", 0.4884, 0.3917, 0.904], ["O", 0.0431, 0.8752, 0.7133]]}, "structure_after_r2scan": {"lattice_angstrom": [[11.926, 0.064, -0.271], [0.064, 12.129, -0.138], [-0.271, -0.138, 11.431]], "sites_fractional": [["O", 0.919, 0.7884, 0.9592], ["La", 0.839, 0.2107, 0.6761], ["O", 0.0075, 0.9707, 0.089], ["O", 0.9602, 0.8826, 0.4748], ["La", 0.176, 0.1918, 0.8714], ["O", 0.5914, 0.1312, 0.1002], ["O", 0.1328, 0.59, 0.911], ["O", 0.6474, 0.1228, 0.3592], ["O", 0.2445, 0.1, 0.5092], ["O", 0.8408, 0.4005, 0.6903], ["O", 0.6583, 0.2564, 0.7706], ["O", 0.8791, 0.1823, 0.8797], ["O", 0.7268, 0.666, 0.692], ["La", 0.4868, 0.7577, 0.025], ["La", 0.6995, 0.1417, 0.937], ["La", 0.0132, 0.1132, 0.2327], ["O", 0.4923, 0.7693, 0.5658], ["La", 0.2476, 0.5701, 0.1915], ["O", 0.9758, 0.1352, 0.4639], ["O", 0.5575, 0.4768, 0.619], ["La", 0.3607, 0.8918, 0.4983], ["La", 0.9265, 0.3431, 0.0334], ["La", 0.3925, 0.974, 0.8128], ["Sc", 0.1871, 0.304, 0.1658], ["O", 0.3837, 0.1718, 0.8607], ["Sc", 0.8512, 0.9041, 0.1126], ["O", 0.315, 0.6104, 0.7194], ["O", 0.8087, 0.8924, 0.7329], ["O", 0.0873, 0.2188, 0.0561], ["O", 0.1843, 0.0065, 0.9039], ["La", 0.7183, 0.2562, 0.2502], ["La", 0.6387, 0.8971, 0.6265], ["O", 0.0953, 0.6104, 0.3344], ["La", 0.7413, 0.5063, 0.5432], ["O", 0.8954, 0.5014, 0.9162], ["O", 0.0782, 0.4446, 0.1563], ["La", 0.7374, 0.7743, 0.8825], ["La", 0.2268, 0.9194, 0.0847], ["O", 0.057, 0.6399, 0.6647], ["O", 0.4387, 0.0327, 0.3778], ["O", 0.4149, 0.5948, 0.0818], ["O", 0.203, 0.7799, 0.4783], ["La", 0.1031, 0.9848, 0.5864], ["La", 0.9066, 0.7561, 0.616], ["O", 0.8261, 0.0334, 0.2266], ["O", 0.8269, 0.544, 0.1752], ["La", 0.6262, 0.5123, 0.1275], ["La", 0.1961, 0.5874, 0.5144], ["La", 0.4924, 0.4343, 0.4013], ["O", 0.4866, 0.0237, 0.6313], ["O", 0.5446, 0.3623, 0.2145], ["La", 0.9618, 0.9783, 0.8767], ["O", 0.0518, 0.145, 0.7062], ["La", 0.507, 0.6478, 0.7075], ["La", 0.4728, 0.2877, 0.7174], ["O", 0.9081, 0.2809, 0.2172], ["La", 0.0755, 0.8029, 0.3199], ["O", 0.779, 0.9724, 0.965], ["La", 0.3103, 0.4968, 0.8986], ["La", 0.122, 0.2543, 0.5294], ["O", 0.1917, 0.3666, 0.7786], ["O", 0.4184, 0.8993, 0.1414], ["La", 0.981, 0.6375, 0.0588], ["O", 0.6733, 0.8193, 0.1277], ["La", 0.4446, 0.2599, 0.0591], ["Sc", 0.5449, 0.12, 0.4932], ["La", 0.7036, 0.4474, 0.8443], ["La", 0.1851, 0.7528, 0.7919], ["La", 0.5754, 0.9813, 0.2267], ["O", 0.1834, 0.9868, 0.2867], ["O", 0.1602, 0.2399, 0.3269], ["O", 0.3153, 0.178, 0.1722], ["O", 0.7215, 0.3379, 0.0244], ["La", 0.7468, 0.7165, 0.3056], ["O", 0.6253, 0.6124, 0.9305], ["O", 0.4746, 0.2664, 0.5084], ["La", 0.9525, 0.4672, 0.3302], ["O", 0.5539, 0.8412, 0.8211], ["O", 0.3219, 0.5106, 0.3731], ["O", 0.6128, 0.5718, 0.323], ["O", 0.3282, 0.8157, 0.9228], ["La", 0.0269, 0.482, 0.7568], ["O", 0.9064, 0.7749, 0.2106], ["O", 0.1635, 0.7423, 0.1415], ["O", 0.2741, 0.9026, 0.6787], ["O", 0.0662, 0.4353, 0.5205], ["Sc", 0.2862, 0.1111, 0.3355], ["O", 0.6869, 0.8734, 0.4186], ["O", 0.7084, 0.0877, 0.5847], ["La", 0.8172, 0.0179, 0.4296], ["O", 0.8574, 0.625, 0.4516], ["O", 0.7716, 0.3754, 0.4041], ["O", 0.2897, 0.3876, 0.0668], ["O", 0.486, 0.4017, 0.8806], ["O", 0.0393, 0.8698, 0.7268]]}, "run_times": ["r²SCAN and HSE06 on the channel's crystal in our DFT code (4 atoms): 11 s on 16 vCPUs (Intel Xeon).", "melt, quench and vibrations of the glass with PET-MAD, 6 runs (95 atoms): 1,626 to 1,825 s each on 4 vCPUs (AMD EPYC).", "r²SCAN relaxation of the glass in our DFT code, 6 runs (95 atoms): 167 to 710 s each on 16 vCPUs (AMD EPYC, Intel Xeon).", "levels of the glass in our DFT code, once with HSE06 and twice with dielectric-dependent PBE0, 6 runs (95 atoms): 281 to 521 s each on 16 vCPUs (AMD EPYC).", "melt and quench of the insulator on the channel with PET-MAD, 10 runs (277 atoms): 758 to 1,198 s each on 16 vCPUs (AMD EPYC, Intel Xeon).", "r²SCAN relaxation of the stack in our DFT code, 10 runs (367 atoms): 525 to 1,935 s each on 16 vCPUs (Intel Xeon)."]}